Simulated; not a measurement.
{"formula": "Sc6AlSn2", "space_group": "P-62m", "property": "magnetic ordering temperature, exchange couplings and magnons", "method": {"name": "r²SCAN linear response, with a classical Monte Carlo", "program": "The DFT code and UppASD 6.0.2"}, "notes": ["These values belong to the calculated collinear order, which may well not be the real one, and another order would have others.", "The spins are turned slightly, with all the electrons free to relax, and the energy is mapped on E = −Σ J e·e over pairs of unit vectors, so a positive J favours parallel spins.", "The Curie–Weiss temperature is much rougher than an ordering temperature, and can have the wrong sign where couplings compete.", "A coupling's neighbours are the number of such pairs that an atom of its first site has, on average.", "An element's sites are numbered as they come in the structure.", "The values leave out spin–orbit coupling.", "The remaining notes are on the crystal's structure and ground state.", "r²SCAN can give a metal moments that are too large, or that the real one lacks, and can choose the wrong order."], "caution": "Some of these results are doubtful; see the notes after them.", "structure": {"cell": {"a": 7.702, "c": 4.117}, "sites": [["Sc", "3f", 0.4061, 0, 0], ["Sc", "3g", 0.7527, 0, 0.5], ["Al", "1a", 0, 0, 0], ["Sn", "2d", "1/3", "2/3", 0.5]], "relaxed_in": "r²SCAN", "starting_structure": "a calculated one from the Alexandria database"}, "values": {"curie_temperature_K": 545, "mean_field_temperature_K": 718, "curie_weiss_temperature_K": 715, "model_keeps_the_order": true, "magnon_bandwidth_meV": 732, "spin_wave_stiffness_meV_Å2": 737, "exchange_stiffness_pJ_per_m": 7.0, "mean_spins_with_what_they_induce_μB": {"Sc1": 0.89, "Sc2": 0.79}, "chief_couplings": [{"pair": "Sc2–Sc2", "distance_Å": 3.3, "neighbours": 2, "J_meV": 12.9}, {"pair": "Sc2–Sc2", "distance_Å": 4.12, "neighbours": 2, "J_meV": 4.7}, {"pair": "Sc1–Sc2", "distance_Å": 3.37, "neighbours": 2, "J_meV": 19.7}, {"pair": "Sc1–Sc2", "distance_Å": 3.42, "neighbours": 4, "J_meV": 23.0}, {"pair": "Sc1–Sc2", "distance_Å": 5.44, "neighbours": 2, "J_meV": 5.6}, {"pair": "Sc1–Sc1", "distance_Å": 4.05, "neighbours": 4, "J_meV": 6.3}, {"pair": "Sc1–Sc1", "distance_Å": 4.12, "neighbours": 2, "J_meV": 9.9}]}, "ground_state": {"method": "r²SCAN", "program": "dft", "energy_above_hull_meV_per_atom": 35, "magnetic_order": "ferromagnetic"}, "notes_on_the_results": {"notes": ["In this calculation it is a metal. The moments on Al (0.13 μB) and Sn (0.13 μB) count as induced, and not as spins. Induced moments are by Hirshfeld's partitioning.", "All of one atom's couplings add up to: Sc1 +188, Sc2 +184 meV. The model fades them out between 12 and 24 Å, and each sum is of the faded ones, though the chief couplings are given whole.", "In the model this order is stable against every small turn, so no spiral, canting or other order lies lower.", "Moments this small change their size as they turn, which the model leaves out, so the temperatures may be wrong by a factor of two or more.", "The magnons are from linear spin-wave theory without anisotropy. Their stiffness is the geometric mean of three principal values that run from 520 to 880 meV Å². The higher magnons would be broadened by the electrons' spin flips. The model holds these small moments at a fixed size, so its magnons may be far off.", "The response is on a k-mesh of 588 points, with a smearing of 0.1 eV.", "A metal's distant couplings converge slowly. In our test on 142 metals of up to 16 atoms, by the force theorem, a k-mesh 1.5 times as fine, with the couplings faded out by 36 Å, changed the mean-field temperature by a median 1%. It changed those stiffnesses and magnon speeds that we would give as values by a median 3%, and one in ten by over 14%, and it reversed the order's stability against small turns in 9 of the metals."]}, "run_times": {"this_property": ["r²SCAN single point (9 atoms, 112 k-points, spin-polarised, light settings): 19 s on 4 vCPUs (Intel Xeon).", "r²SCAN single point with exchange couplings (9 atoms, 588 k-points, spin-polarised): 9.2 min on 16 vCPUs (Intel Xeon).", "UppASD, classical Heisenberg Monte Carlo temperature scan with the model's ground state and spin waves (6 spins and 4,974 couplings per cell, supercells of some thousands of spins): 5.0 min on 4 vCPUs (AMD EPYC).", "Together these used 2.8 vCPU-hours."]}}